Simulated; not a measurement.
{"formula": "Gd2Si2O7", "space_group": "P-1", "property": "effective masses", "method": {"name": "r²SCAN without spin–orbit coupling or phonons, as the bare bands' conductivity masses, averaged over each edge's carriers at 300 K", "program": "The DFT code and BoltzTraP2 26.3.1", "known_error": "We have no test on magnets or on bands as narrow as its electrons' and holes', whose masses depend strongly on the functional, and whose real carriers often hop as small polarons."}, "notes": ["A carrier's mass is the harmonic mean over directions.", "The distance to the next band is the least at one k-point, among the states within 0.1 eV of the edge.", "A density-of-states mass is that of one band with both spins which would hold as many carriers.", "Spin–orbit coupling on its heavy atoms can change the masses markedly.", "The moments are held in their order, which a real crystal may have lost at 300 K. Another order, even of nearly the same energy, can halve or double a heavy mass.", "Values are capped at 50 mₑ. A heavier mass is only rough, and the interpolation's noise can make it far too light.", "Coordinates of k are in the reciprocal axes of the conventional cell.", "The remaining notes are on the crystal's structure and ground state.", "The gap in r²SCAN is typically 20 to 30% too narrow, by our tests.", "r²SCAN can choose the wrong magnetic order, or give one to a crystal that really has none."], "caution": "Some of these results are doubtful; see the notes after them.", "structure": {"cell": {"a": 6.679, "b": 6.713, "c": 12.137, "alpha": 94.05, "beta": 90.74, "gamma": 91.53}, "sites": [["Gd", "2i", 0.0518, 0.3267, 0.1165], ["Gd", "2i", 0.118, 0.0873, 0.3598], ["Gd", "2i", 0.3317, 0.8254, 0.1068], ["Gd", "2i", 0.3659, 0.2313, 0.6312], ["Si", "2i", 0.1476, 0.6244, 0.3839], ["Si", "2i", 0.1528, 0.151, 0.8834], ["Si", "2i", 0.3754, 0.7308, 0.5955], ["Si", "2i", 0.4883, 0.67, 0.8248], ["O", "2i", 0.0007, 0.6667, 0.0819], ["O", "2i", 0.0025, 0.9904, 0.8149], ["O", "2i", 0.0328, 0.2322, 0.5721], ["O", "2i", 0.0773, 0.419, 0.3164], ["O", "2i", 0.2276, 0.91, 0.6215], ["O", "2i", 0.2329, 0.0869, 0.0016], ["O", "2i", 0.2894, 0.7759, 0.3157], ["O", "2i", 0.2888, 0.5757, 0.493], ["O", "2i", 0.3028, 0.7101, 0.9059], ["O", "2i", 0.3431, 0.2142, 0.8127], ["O", "2i", 0.3588, 0.4867, 0.1277], ["O", "2i", 0.3784, 0.1376, 0.2093], ["O", "2i", 0.3991, 0.5801, 0.6968], ["O", "2i", 0.4168, 0.173, 0.4453]], "relaxed_in": "r²SCAN", "starting_structure": "a measured one from the Crystallography Open Database"}, "values": {"electron_mass_mₑ": "over 50", "electron_masses_by_direction_mₑ": {"at 43° from the normal to the ac plane": "over 50", "at 43° from a": "over 50", "normal to the ab plane": "over 50"}, "electron_density_of_states_mass_mₑ": 28, "effective_density_of_conduction_states_at_300_K_per_cm3": 3.8e+21, "conduction_bottom_at": "zone-boundary point k = (0, 0.5, 0)", "distance_to_the_next_conduction_band_of_its_spin_eV": 0.0, "distance_to_the_conduction_bottom_of_the_other_spin_eV": 0.14, "hole_mass_mₑ": 11, "hole_masses_by_direction_mₑ": {"at 10° from the normal to the bc plane": 5.5, "at 10° from b": 13, "normal to the ab plane": "over 50"}, "hole_density_of_states_mass_mₑ": 5.9, "effective_density_of_valence_states_at_300_K_per_cm3": 3.6e+20, "valence_top_at": "zone-boundary point k = (0, 0.5, −0.5)", "distance_to_the_next_valence_band_of_its_spin_eV": 0.05, "distance_to_the_valence_top_of_the_other_spin_eV": 0.05}, "ground_state": {"method": "r²SCAN", "program": "dft", "energy_above_hull_meV_per_atom": 0, "magnetic_order": "ferrimagnetic", "kind_of_order_is_decided_in_this_method": false}, "notes_on_the_results": {"notes": ["Electrons, whose edge lies at the zone-boundary point k = (0, 0.5, 0): 580 mₑ at 43° from the normal to the ac plane, 2300 at 43° from a and 54000 normal to the ab plane, with a harmonic mean of 1400. Their density-of-states mass, that of one band with both spins which would hold as many carriers as all their valleys do, is 28.2 mₑ. At the edge's own wavevector, the next band of its spin lies 0.01 eV higher. Among the states within 0.1 eV of the edge, that vertical distance falls to zero. The other spin's edge lies about 0.14 eV higher.", "Holes, whose edge lies at the zone-boundary point k = (0, 0.5, −0.5): 5.46 mₑ at 10° from the normal to the bc plane, 12.9 at 10° from b and 1100 normal to the ab plane, with a harmonic mean of 11.5. Their density-of-states mass, that of one band with both spins which would hold as many carriers as all their valleys do, is 5.86 mₑ. At the edge's own wavevector, the next band of its spin lies 0.27 eV lower. Among the states within 0.1 eV of the edge, that vertical distance falls to about 0.05 eV. The other spin's edge lies about 0.05 eV lower.", "HSE06 puts the conduction bottom at Γ, so the electrons' masses may differ from these.", "The conduction bottom is probably gadolinium's empty 4f level, as it chiefly was in 161 of the 162 similar crystals with such heavy electrons whose edges we analysed. The electrons' masses then depend strongly on where that level falls, and in one repeat a second code's was nearly three times as heavy.", "The remaining notes are on the crystal's structure and ground state.", "The magnetic order is undecided, since the lowest states are too close to rank with confidence. Its opposed Gd moments are equal, as in an antiferromagnet, and it counts as ferrimagnetic only because no symmetry relates their sites."]}, "run_times": {"this_property": ["r²SCAN single point with band energies, 8 runs (44 atoms, 90 k-points, spin-polarised): from 71 s (bands at 20 k-points) to 3.7 min (bands at 160 k-points) on 16 vCPUs (AMD EPYC), summing to 20 min.", "BoltzTraP2, band interpolation and Boltzmann transport (44 atoms, 55 bands, 335 irreducible k-points): 16 s on 4 vCPUs (Intel Xeon).", "Together these used 5.2 vCPU-hours."]}}